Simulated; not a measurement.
{"formula": "Ni(ClO4)2", "space_group": "R-3", "property": "magnetic ordering temperature, exchange couplings and magnons", "method": {"name": "r²SCAN+rVV10 fit to collinear orders' energies, with a classical Monte Carlo", "program": "The DFT code and UppASD 6.0.2", "known_error": "On insulators in our tests, it came within a quarter of the measured ordering temperature for 8 of 17, and was mostly too high."}, "notes": ["These values belong to the calculated collinear order, which may well not be the real one, and another order would have others.", "The couplings are from the energies of collinear orders, with the relaxed crystal held. 6 runs were made, in cells of up to 22 atoms. The k-meshes have 36 to 49 points.", "They are fitted to E = −Σ J e·e over pairs of unit vectors, so a positive J favours parallel spins. There are 3 couplings, out to 8.9 Å, which take in those of longer bonds. The fit has no separate term for one bond within that reach, at 8.18 Å, so its coupling is either missing or taken in by others. They have as many terms as there are energies, so nothing tests the fit.", "The model leaves out anisotropy, which can hold a collinear order against a small gain.", "The Curie–Weiss temperature is much rougher than an ordering temperature, and can have the wrong sign where couplings compete.", "A coupling's neighbours are the number of such pairs that an atom of its first site has, on average.", "With the same couplings, quantum spins S would have mean-field and Curie–Weiss temperatures (S + 1)/S times as large as these classical ones.", "For Cr, Mn, Fe and Ni, r²SCAN's couplings are about 1.2 to 2.2 times too strong (judging by Alaei et al., arXiv:2504.15764). Classical spins order too low, which partly hides that in the temperature.", "The remaining notes are on the crystal's structure and ground state.", "Without a U, the gap in r²SCAN+rVV10 of a compound with moments on an open d shell can be several times too narrow.", "r²SCAN+rVV10 can choose the wrong magnetic order, or give one to a crystal that really has none."], "caution": "Some of these results are doubtful; see the notes after them.", "structure": {"cell": {"a": 4.725, "c": 20.99}, "sites": [["Ni", "3a", 0, 0, 0], ["Cl", "6c", 0, 0, 0.2512], ["O", "6c", 0, 0, 0.1842], ["O", "18f", 0.0132, 0.2968, 0.7243]], "relaxed_in": "r²SCAN+rVV10", "starting_structure": "a calculated one from the Materials Project"}, "values": {"curie_temperature_K": null, "mean_field_temperature_K": null, "curie_weiss_temperature_K": 5.9, "model_keeps_the_order": false, "magnon_bandwidth_meV": null, "mean_spins_with_what_they_induce_μB": {"Ni": 2.0}, "chief_couplings": [{"pair": "Ni–Ni", "distance_Å": 4.72, "neighbours": 6, "J_meV": 0.26}, {"pair": "Ni–Ni", "distance_Å": 7.51, "neighbours": 6, "J_meV": -0.01}, {"pair": "Ni–Ni", "distance_Å": 8.87, "neighbours": 6, "J_meV": 0.0}]}, "ground_state": {"method": "r²SCAN+rVV10", "program": "dft", "energy_above_hull_meV_per_atom": 164, "magnetic_order": "ferromagnetic", "kind_of_order_is_decided_in_this_method": false}, "notes_on_the_results": {"notes": ["All of one atom's couplings add up to: Ni +1.51 meV.", "Cooled in UppASD, the model ends in another collinear order, 0.03 meV per spin below this order. That gain is 3.4% of the cooled state's energy. In that state the Ni–Ni pairs at 7.51 Å that are parallel in this order have a mean cosine of −1.00, and the Ni–Ni pairs at 8.87 Å that are parallel in this order have a mean cosine of −1.00.", "In a classical Monte Carlo (UppASD) the cooled state orders at 3.6 K, against 6.1 K in mean field. Since that state isn't the collinear order that was calculated, neither of its temperatures is given as a value.", "The remaining notes are on the crystal's structure and ground state.", "The magnetic order is undecided, since the lowest states are too close to rank with confidence."]}, "run_times": {"this_property": ["r²SCAN+rVV10 single point, 6 runs (22 atoms, spin-polarised): from 7 s (36 k-points) to 16 s (45 k-points) on 16 vCPUs, summing to 63 s.", "UppASD, classical Heisenberg Monte Carlo temperature scan with the model's ground state (1 spin and 9 couplings per cell, supercells of some thousands of spins): 38 s on 16 vCPUs (AMD EPYC).", "Together these used 27 vCPU-minutes."]}}